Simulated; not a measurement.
{"material": "amorphous Sb₃₄Ge₁₇Se₄₉", "nominal_atomic_percent": {"Ge": 17.0, "Sb": 34.0, "Se": 49.0}, "how_its_cells_were_made": "A learned potential (a NEP) cooled 6 melts of about 100 atoms (starting temperature 1200 K) at 0.7 K/ps, under 0.3 GPa, and another, PET-MAD, annealed them. VASP, in r²SCAN+rVV10 without spin, then relaxed each glass's atoms and volume at 0 K. The melts were cooled under a load, which was chosen to bring six trial glasses near their measured densities. So fast a quench leaves more disorder than a real glass has, and the composition may really crystallise or unmix.", "cell": "Number 1 of 6. One cell's values scatter about the glass's.", "atoms_in_the_cell": {"Ge": 17, "Sb": 34, "Se": 49}, "structure": {"method": "A learned potential's quench, last relaxed in r²SCAN+rVV10 by our DFT code.", "cubic_cell_side_angstrom": 14.381, "positions_angstrom": {"Ge": [[7.16, 12.47, 14.34], [10.91, 6.91, 3.26], [12.1, 10.61, 3.14], [8.89, 2.63, 7.4], [3.41, 12.09, 0.71], [8.81, 0.41, 11.88], [1.79, 3.69, 0.13], [4.07, 11.75, 3.18], [13.12, 6.92, 7.07], [2.8, 0.47, 2.84], [14.2, 7.48, 1.72], [6.39, 4.83, 8.99], [4.64, 8.77, 3.79], [12.46, 6.43, 0.06], [12.89, 8.34, 3.71], [14.13, 3.07, 12.16], [10.21, 13.74, 13.68]], "Sb": [[8.67, 3.64, 3.52], [6.64, 1.43, 0.93], [7.24, 8.23, 1.11], [3.81, 11.07, 10.48], [1.11, 9.61, 0.7], [11.91, 3.81, 5.6], [7.96, 0.58, 8.81], [11.27, 1.47, 10.19], [9.52, 8.64, 6.12], [4.52, 1.69, 7.53], [1.07, 8.64, 12.27], [0.63, 3.87, 2.54], [5.46, 2.6, 10.16], [12.87, 10.82, 0.55], [10.66, 14.13, 8.0], [9.78, 11.78, 9.34], [13.45, 0.93, 1.52], [1.6, 13.46, 6.75], [6.85, 8.28, 7.4], [3.12, 4.35, 10.45], [1.0, 1.94, 6.26], [5.62, 6.76, 5.26], [5.03, 5.08, 2.37], [10.74, 14.35, 1.94], [11.63, 7.24, 10.49], [10.53, 4.33, 13.33], [9.98, 12.76, 4.82], [4.23, 5.97, 12.61], [4.3, 6.52, 8.82], [7.23, 5.75, 12.51], [14.13, 1.01, 10.25], [14.2, 10.58, 8.85], [5.61, 10.95, 7.29], [14.12, 13.25, 14.04]], "Se": [[3.18, 10.16, 8.13], [13.04, 1.5, 5.18], [0.52, 11.04, 11.33], [1.68, 6.24, 2.7], [12.27, 2.39, 13.66], [9.7, 10.71, 3.21], [3.78, 8.83, 11.88], [4.09, 13.78, 4.55], [3.96, 0.22, 0.76], [10.57, 7.82, 1.11], [3.49, 5.84, 6.42], [1.55, 1.73, 13.25], [6.55, 14.17, 12.79], [11.65, 10.0, 9.01], [7.34, 13.59, 2.09], [2.79, 2.78, 3.52], [6.33, 11.18, 9.8], [5.43, 10.9, 14.2], [7.45, 8.3, 12.93], [10.91, 3.43, 8.4], [10.78, 6.55, 7.32], [9.23, 11.51, 13.78], [4.24, 3.87, 0.05], [9.49, 1.8, 5.18], [14.01, 7.21, 9.29], [3.16, 14.16, 8.71], [9.45, 2.23, 1.4], [13.85, 13.18, 8.35], [2.68, 10.05, 4.25], [11.96, 4.73, 11.19], [12.5, 12.18, 4.94], [8.51, 2.8, 12.25], [13.92, 8.76, 5.84], [7.32, 4.32, 6.81], [6.18, 2.63, 3.35], [11.58, 4.65, 2.91], [0.69, 5.23, 13.04], [12.14, 13.29, 12.3], [8.7, 11.48, 6.96], [6.16, 10.63, 3.7], [8.09, 6.11, 10.06], [6.46, 0.17, 6.72], [4.58, 7.85, 1.48], [7.37, 5.55, 1.3], [0.33, 2.86, 8.58], [12.47, 8.29, 12.72], [14.17, 5.1, 5.96], [8.75, 7.0, 4.24], [0.81, 13.62, 2.92]]}}, "density": {"method": "The volume that VASP's r²SCAN+rVV10 gave after the learned potential's quench.", "known_error": "It was about 4% under the measured density in 32 chalcogenide glasses and films.", "g_per_cm3": 5.16}, "thermal_conductivity": {"method": "Calculated by the harmonic theory of Allen and Feldman, in r²SCAN+rVV10 without spin, by our plane-wave PAW DFT code. That relaxed the cell's atoms again at its volume, to 0.003 eV/Å, and found its force constants by perturbation theory, at 300 eV and Γ. They were interpolated to 4×4×4 wavevectors, with the long-ranged forces of the Born charges. A mode's diffusivity sums its couplings to the others by the heat flux, and we gave that sum's delta function a Gaussian's standard deviation of 0.36 meV, which is four spacings of the lower half of the modes. The modes have Bose–Einstein statistics, and the structure is frozen at every temperature. Anharmonicity, the long free paths of sound waves, any electrons' heat and a film's interfaces are left out.", "known_error": "It usually reads low, and it failed its check on changes. For about 35 chalcogenide glasses and films at room temperature, it gave a median of about 0.75 of the measured value, and 0.6 to 1.15 for eight in ten. Most bulk selenides read about 0.7, as did Ge₂Sb₂Te₅, the best-measured film, while one laboratory's films and two Te-rich glasses mostly read high. It followed the changes among bulk Ge–Ga–Se glasses, but among like tellurides it did worse than assuming none. Other temperatures are unchecked, and many such glasses soften or crystallise below 600 K.", "at_300_k_w_per_m_k": 0.165, "along_x_y_and_z_at_300_k_w_per_m_k": [0.152, 0.169, 0.174], "by_temperature_w_per_m_k": {"100 K": 0.15, "150 K": 0.159, "200 K": 0.162, "250 K": 0.164, "300 K": 0.165, "400 K": 0.166, "500 K": 0.167, "600 K": 0.167}}, "dielectric_response": {"method": "Perturbation theory in r²SCAN+rVV10 by our DFT code, on one shifted k-point, with the ions' part from the harmonic modes at Γ. One soft mode can dominate that part in a cell.", "known_error": "These weren't checked against measurements, and defect levels in a quenched cell's gap can inflate them. In 99 chalcogenide cells the electronic constant was a median 6% above that of a method in VASP, and the static one 9%. In this cell, the program warned that the k-points may be too few for this response.", "electronic_dielectric_constant": 12.1, "static_dielectric_constant": 24.7, "mean_born_charges_e": {"Ge": 1.97, "Sb": 2.13, "Se": -2.16}}, "run_times": ["r²SCAN+rVV10 relaxation, perturbation theory with a field and Allen–Feldman sums in our DFT code (100 atoms): 1,092 s on 16 vCPUs (AMD EPYC)."]}